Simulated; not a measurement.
{"formula": "Ba3PtIn3", "space_group": "C2/m", "property": "relaxed structure and formation energy", "method": {"name": "r²SCAN", "program": "dft", "known_error": "On alloys and other crystals with few anions or none in our tests, it missed measured formation enthalpies by 0.05 eV per atom and volumes by 1.5% on average. Its competing phases and elements may have used any of our builds. Put on one zero, their energies agreed within 0.13 meV per atom in nine of ten, but about one magnetic run in fifty ended in another state."}, "notes": ["A learned potential took the relaxation's first steps, and DFT finished it. No distortion of lower symmetry was looked for, except any that an order of spins or orbitals brings, so the crystal may be unstable against one.", "The values with spin–orbit coupling rest on a further run, with no atom moved. All the others leave it out.", "The hull is built from a list of measured and predicted phases of these elements, in the same method. Most of those were relaxed by a learned potential and then loosely by DFT, which in a few left the potential's cell as it was.", "In our tests the cohesive energies of 22 transition metals missed by 0.4 eV per atom on average, and a compound carries its elements' errors in proportion.", "The states at the Fermi level are averaged over about 0.1 eV.", "A label such as Ba1 counts that element's sites, in the structure's order.", "The formation energy is relative to bcc Ba, fcc Pt and tetragonal In.", "Our list of phases has no other structure of this formula, so none was compared."], "values": {"formation_energy_eV_per_atom": -0.647, "energy_above_hull_meV_per_atom": 56, "cohesive_energy_eV_per_atom": 3.36, "band_gap_eV": 0.0, "states_at_fermi_level_per_eV_per_atom": 0.75, "unenhanced_sommerfeld_coefficient_mJ_per_K2_per_mol_of_atoms": 1.77, "density_g_per_cm3": 6.44, "volume_Å3_per_atom": 35.06, "magnetic_order": "none", "formation_energy_with_spin_orbit_eV_per_atom": -0.64, "band_gap_with_spin_orbit_eV": 0.0, "states_at_fermi_level_with_spin_orbit_per_eV_per_atom": 0.74, "dimensions_of_bonding": 3, "is_polar": false, "nearest_neighbours_Å": {"Pt–In": 2.79, "In–In": 3.16, "Ba–Pt": 3.34, "Ba–In": 3.55}, "neighbours": {"Ba1": "3 Pt (2 at 3.34 and 1 at 4.17 Å), 7 In at 3.56 to 3.99 Å and 1 Ba at 3.90 Å", "Ba2": "7 In at 3.60 to 3.77 Å and 6 Ba (2 at 4.39, 2 at 4.42 and 2 at 4.49 Å)", "Ba3": "2 Pt at 3.37 Å, 6 In at 3.55 to 3.88 Å and 7 Ba at 4.42 to 4.49 Å", "Pt": "4 In (2 at 2.79, 1 at 2.83 and 1 at 2.87 Å) and 5 Ba (2 at 3.34, 2 at 3.37 and 1 at 4.17 Å)", "In1": "3 Pt (2 at 2.79 and 1 at 2.87 Å), 2 In at 3.26 Å and 6 Ba at 3.58 to 3.99 Å", "In2": "2 In at 3.16 and 3.21 Å (111° apart) and 7 Ba at 3.61 to 3.77 Å", "In3": "1 Pt at 2.83 Å, 1 In at 3.16 Å (Pt–In–In 113°) and 7 Ba at 3.55 to 3.88 Å"}, "lowest_mixture_of_other_formulas": [{"formula": "BaIn2", "space_group": "Imma", "share_of_atoms": 0.643, "formation_energy_eV_per_atom": -0.655, "structure_is_from": "the Materials Project"}, {"formula": "Ba2Pt", "space_group": "R-3m", "share_of_atoms": 0.214, "formation_energy_eV_per_atom": -0.723, "structure_is_from": "Alexandria"}, {"formula": "BaPt", "space_group": "P6_3/mmc", "share_of_atoms": 0.143, "formation_energy_eV_per_atom": -0.893, "structure_is_from": "the Materials Project"}], "energy_above_that_mixture_meV_per_atom": 56}, "structure": {"cell": {"a": 13.313, "b": 4.418, "c": 17.483, "beta": 107.33}, "sites": [["Ba", "4i", 0.018, 0, 0.3934], ["Ba", "4i", 0.1169, 0, 0.9203], ["Ba", "4i", 0.2398, 0, 0.2451], ["Pt", "4i", 0.3006, 0, 0.6219], ["In", "4i", 0.3081, 0, 0.4594], ["In", "4i", 0.4005, 0, 0.9207], ["In", "4i", 0.4722, 0, 0.7637]], "relaxed_in": "r²SCAN", "before_relaxation": {"source": "a calculated one from the Alexandria database", "space_group": "C2/m", "cell": {"a": 13.384, "b": 4.402, "c": 17.667, "beta": 107.11}, "sites": [["Ba", "4i", 0.0182, 0, 0.3923], ["Ba", "4i", 0.1183, 0, 0.9201], ["Ba", "4i", 0.2405, 0, 0.2458], ["Pt", "4i", 0.3001, 0, 0.6222], ["In", "4i", 0.3118, 0, 0.4598], ["In", "4i", 0.4, 0, 0.9209], ["In", "4i", 0.4736, 0, 0.7646]]}}, "notes_on_the_results": {"notes": ["No moments survive from a start with parallel spins."]}, "run_times": {"relaxation_and_ground_state": ["The learned potential PET-MAD, first guess at the structure, which DFT may not use (14 atoms): 11 s on 4 vCPUs (Intel Xeon).", "r²SCAN single point, 2 runs (14 atoms): 21 s (80 k-points, light settings) and 29 s (25 k-points, spin-polarised) on 4 vCPUs (AMD EPYC).", "r²SCAN single point (14 atoms, 80 k-points, spin-polarised, light settings): 15 s on 16 vCPUs (AMD EPYC).", "r²SCAN relaxation, 3 runs (14 atoms): from 25 s (90 k-points, 5 steps) to 32 s (216 k-points, 4 steps) on 16 vCPUs (AMD EPYC), summing to 87 s.", "r²SCAN single point with band energies (14 atoms, 108 k-points, bands at 144 k-points): 36 s on 16 vCPUs (AMD EPYC).", "r²SCAN single point with density of states (14 atoms, 54 k-points, 432-point k-mesh for the density of states): 24 s on 16 vCPUs (AMD EPYC).", "r²SCAN+SOC single point with density of states (14 atoms, 54 k-points, 432-point k-mesh for the density of states): 70 s on 16 vCPUs (AMD EPYC).", "Together these used 66 vCPU-minutes."]}}